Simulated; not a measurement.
{"formula": "CaZnOS", "space_group": "Pnma", "property": "refractive index and optical absorption", "method": {"name": "r²SCAN by independent particles, moved to HSE06's gap, without excitons, local fields, phonons or spin–orbit coupling", "program": "dft", "known_error": "In our tests on 54 crystals with direct gaps over 1.2 eV, it missed the refractive index measured below the gap by 3% on average, while Abbe numbers were about a quarter too high, and absorption near the edge was often only half the measured."}, "notes": ["The onsets share the error of HSE06's gap. In our tests on 150 semiconductors to which it gave 1 to 4 eV, HSE06 missed the measured gap by 0.3 eV on average, and was up to about 1 eV too narrow in ionic ones.", "The remaining notes are on the crystal's structure and ground state.", "The gap in r²SCAN is typically 20 to 30% too narrow, by our tests."], "values": {"refractive_index_at_long_wavelengths": 2.05, "electronic_permittivity": 4.21, "refractive_index_at_589_nm": 2.11, "refractive_index_at_589_nm_by_polarisation": {"along a": 2.07, "along b": 2.19, "along c": 2.09}, "birefringence_at_long_wavelengths": 0.108, "birefringence_at_589_nm": 0.123, "abbe_number": 24, "onset_of_direct_absorption_at_1_per_μm_eV": 4.02, "onset_above_band_gap_eV": 0.08, "onset_of_direct_absorption_at_10_per_μm_eV": 5.01, "direct_absorption_at_589_nm_per_μm": 0, "efficiency_of_an_ideal_solar_cell_0.5_μm_thick_by_direct_absorption_percent": 0.0}, "structure": {"cell": {"a": 5.711, "b": 3.749, "c": 13.141}, "sites": [["Ca", "4c", 0.2479, 0.25, 0.0919], ["Zn", "4c", 0.1608, 0.25, 0.8143], ["O", "4c", 0.3143, 0.25, 0.6849], ["S", "4c", 0.2429, 0.25, 0.4171]], "relaxed_in": "r²SCAN", "starting_structure": "a calculated one from the Open Quantum Materials Database"}, "ground_state": {"method": "r²SCAN", "program": "dft", "energy_above_hull_meV_per_atom": 24, "magnetic_order": "none"}, "notes_on_the_results": {"notes": ["Every transition is moved up by 0.69 eV, which makes the least direct gap 3.94 eV, as in HSE06. That is also its band gap.", "The transition across r²SCAN's least direct gap, at Γ, is allowed: its Kane energy 2|p|²/m is 3.06 eV, as a mean over polarisations (0.00 along a, 9.2 along b and 0.00 along c).", "Some polarisation reaches 1 per μm at 3.95 eV, and at 4.18 eV all of them do, a spread of 0.23 eV. By axis, it is first reached at 4.18 eV along a, 3.95 eV along b and 4.18 eV along c.", "Up to 11 eV, the mean ε₂, smoothed by 0.1 eV, has peaks of 6.7 at 6.1 eV and 7.0 at 7.8 eV.", "The remaining notes are on the crystal's structure and ground state.", "Another structure of this formula, one from the Materials Project in space group P6_3mc, lies 19 meV per atom below the crystal."]}, "run_times": {"this_property": ["HSE06 single point with band energies (16 atoms, 30 k-points, bands at 3 k-points): 17 s on 16 vCPUs (Intel Xeon).", "r²SCAN single point with independent-particle optics (16 atoms, 64 k-points, 145 bands, k·p interpolation between the k-points): 94 s on 4 vCPUs (AMD EPYC).", "r²SCAN single point with independent-particle optics (16 atoms, 64 k-points, 1 k-point for the optics, 48 empty bands): 25 s on 4 vCPUs (AMD EPYC).", "Together these used 12 vCPU-minutes."]}}